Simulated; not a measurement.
{"formula": "Cs2NaScCl6", "space_group": "Fm-3m", "property": "orbital make-up of the electronic states", "method": {"name": "r²SCAN+rVV10, with Löwdin's projections of the states", "program": "our DFT code", "known_error": "In our tests on 61 crystals, our DFT code and VASP agreed within 0.05 eV on a centre and 1 point on a share nine times in ten, but another choice of orbitals often changes a share by 10 to 60% of itself, and typically moves a centre by 0.1 eV, or by 0.3 for an early metal's d and 0.7 for a metal's p."}, "notes": ["Our DFT code projects the states on free atoms' orbitals, made orthogonal by Löwdin's method, and our own script averages over energy, so counts and shares are approximate.", "A shell's centre is the mean energy of the middle 80% of its filled states, over all its element's atoms, and its marks are the means around their 10% and 90% points. Its count includes its share of the bonds, so a formally empty shell has one too.", "Energies are from the valence-band top, and states are counted down to −17 eV. A shell may have gaps between its marks, so its centre is a mean and needn't be a level. Weight in a distant band can pull a mark far out, and the centre too.", "The shares of the highest filled and the lowest empty state are means over any states that are degenerate with them. Those within 0.3 eV can differ, since a flatter band nearby can outweigh that state.", "The rest of the states lies in shells that aren't named, such as most elements' outer s, or in no orbital, as between the atoms. Most metals' empty p shells aren't projected on, so their neighbours' counts and shares take in part of that weight.", "The empty d shell of Cs isn't projected on, so the other atoms' shares take in part of that weight.", "The d shell of Sc is wide enough to take in part of the neighbours' states, so its weight in the filled states can be too high.", "These states are calculated without spin–orbit coupling, which would split Cs 5p.", "The remaining notes are on the crystal's structure and ground state.", "The gap of a halide in r²SCAN+rVV10 is typically 25 to 35% too narrow, by our tests."], "structure": {"cell": {"a": 10.406}, "sites": [["Cs", "8c", 0.25, 0.25, 0.25], ["Na", "4a", 0, 0, 0], ["Sc", "4b", 0.5, 0.5, 0.5], ["Cl", "24e", 0.2613, 0, 0]], "relaxed_in": "r²SCAN+rVV10", "starting_structure": "a calculated one from the Open Quantum Materials Database"}, "values": {"filled_shells": {"Cs 5p": {"electrons_per_atom": 6.0, "centre_eV": -5.75, "lower_mark_eV": -5.8, "upper_mark_eV": -5.5}, "Sc 3d": {"electrons_per_atom": 1.5, "centre_eV": null, "lower_mark_eV": null, "upper_mark_eV": -1.4}, "Cl 3p": {"electrons_per_atom": 5.6, "centre_eV": -1.15, "lower_mark_eV": -2.2, "upper_mark_eV": -0.3}}, "shares_within_0.3_eV_of_the_valence_band_top_percent": {"Cl 3p": 99, "the rest": 1}, "shares_within_0.3_eV_of_the_conduction_band_bottom_percent": {"Sc 3d": 86, "Cl 3p": 9, "the rest": 4}, "shares_of_the_highest_filled_state_percent": {"Cl 3p": 100}, "shares_of_the_lowest_empty_state_percent": {"Sc 3d": 87, "Cl 3p": 6, "the rest": 7}}, "ground_state": {"method": "r²SCAN+rVV10", "program": "our DFT code", "energy_above_hull_meV_per_atom": 0, "magnetic_order": "none"}, "notes_on_the_results": {"notes": ["Part of Sc 3d lies far down, among the s bands, which pull its lower mark down to −10.9 eV, and can pull its centre too, which comes out at −2.41 eV, so neither is given as a value.", "The highest energy at which Cs 5p holds most of the states is −5.63 eV, and the next band begins 2.40 eV above that.", "The remaining notes are on the crystal's structure and ground state.", "The crystal's relaxation began in space group C2/m with 10 atoms in the primitive cell, and ended within 0.03 Å of the higher symmetry of space group Fm-3m."]}, "run_times": {"this_property": ["Our DFT code, r²SCAN+rVV10 single point with density of states (10 atoms, 4×4×4 k-mesh, 9×9×9 k-mesh for the density of states): 37 s on 16 vCPUs (Intel Xeon)."]}}